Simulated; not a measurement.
{"formula": "Ba6Sn2P", "space_group": "P2_1/c", "property": "relaxed structure and formation energy", "method": {"name": "r²SCAN", "program": "dft", "known_error": "On alloys and other crystals with few anions or none in our tests, it missed measured formation enthalpies by 0.05 eV per atom and volumes by 1.5% on average. Its competing phases and elements may have used any of our builds. Put on one zero, their energies agreed within 0.13 meV per atom in nine of ten, but about one magnetic run in fifty ended in another state."}, "notes": ["A learned potential took the relaxation's first steps, and DFT finished it. No distortion of lower symmetry was looked for, except any that an order of spins or orbitals brings, so the crystal may be unstable against one.", "The values with spin–orbit coupling rest on a further run, with no atom moved and the spins started along c. All the others leave it out.", "A label such as Ba1 counts that element's sites, in the structure's order.", "The formation energy is relative to bcc Ba, grey Sn and black P (measured enthalpies usually start from red P or else from white P, which lies higher).", "Our list of phases has no other structure of this formula, so none was compared.", "Its gap is called direct or indirect in the zone of the magnetic cell, which is twice as large as the crystal's primitive cell and folds its bands.", "r²SCAN can choose the wrong magnetic order, or give one to a crystal that really has none."], "structure": {"cell": {"a": 8.094, "b": 8.958, "c": 14.214, "beta": 124.48}, "sites": [["Ba", "4e", 0.1412, 0.0397, 0.2501], ["Ba", "4e", 0.2302, 0.6945, 0.0552], ["Ba", "4e", 0.3739, 0.1777, 0.0614], ["Sn", "4e", 0.2729, 0.085, 0.7461], ["P", "2a", 0, 0, 0]], "relaxed_in": "r²SCAN", "before_relaxation": {"source": "a calculated one from the Alexandria database", "space_group": "P2_1/c", "cell": {"a": 8.067, "b": 9.047, "c": 14.231, "beta": 124.28}, "sites": [["Ba", "4e", 0.139, 0.04, 0.25], ["Ba", "4e", 0.2272, 0.6939, 0.0558], ["Ba", "4e", 0.3783, 0.1756, 0.0628], ["Sn", "4e", 0.2756, 0.0894, 0.7451], ["P", "2a", 0, 0, 0]]}}, "values": {"formation_energy_eV_per_atom": -0.819, "energy_above_hull_meV_per_atom": 40, "cohesive_energy_eV_per_atom": 3.28, "band_gap_eV": 0.61, "gap_is_direct": false, "least_direct_gap_eV": 0.68, "density_g_per_cm3": 4.27, "volume_Å3_per_atom": 47.2, "magnetic_order": "antiferromagnetic", "kind_of_order_is_decided_in_this_method": true, "net_moment_μB_per_formula_unit": 0.0, "formation_energy_with_spin_orbit_eV_per_atom": -0.821, "band_gap_with_spin_orbit_eV": 0.6, "dimensions_of_bonding": 3, "is_polar": false, "nearest_neighbours_Å": {"Ba–P": 3.08, "Ba–Sn": 3.51}, "neighbours": {"Ba1": "1 P at 3.08 Å and 2 Sn at 3.54 and 3.56 Å", "Ba2": "1 P at 3.15 Å and 3 Sn (1 at 3.56, 1 at 3.90 and 1 at 4.02 Å)", "Ba3": "1 P at 3.08 Å and 3 Sn (1 at 3.51, 1 at 3.81 and 1 at 4.16 Å)", "Sn": "8 Ba at 3.51 to 4.16 Å [1 more Ba at 4.84 Å]", "P": "6 Ba (4 at 3.08 and 2 at 3.15 Å) [PBa₆ octahedron]"}, "lowest_mixture_of_other_formulas": [{"formula": "Ba2Sn", "space_group": "Pnma", "share_of_atoms": 0.667, "formation_energy_eV_per_atom": -0.769, "structure_is_from": "the Materials Project"}, {"formula": "Ba5P3", "space_group": "P6_3/mcm", "share_of_atoms": 0.296, "formation_energy_eV_per_atom": -1.168, "structure_is_by_analogy": true}, {"formula": "Ba", "share_of_atoms": 0.037}], "energy_above_that_mixture_meV_per_atom": 40}, "notes_on_the_results": {"notes": ["The hull is built from a list of measured and predicted phases of these elements, in the same method. Most of those were relaxed by a learned potential and then loosely by DFT, which in a few left the potential's cell as it was. Unlike the crystal, the competing phases and elements weren't searched for opposed orders of spins that no one atom holds, which could lower some of them.", "The relaxed crystal is itself among the listed phases, one from Alexandria.", "Each spin is spread over several atoms or lies between them. The spin density's absolute value adds up to 0.99 μB per formula unit, and the moments within atomic spheres, without their signs, to 0.15. The state that counts as parallel spins has a net moment of 1.00 μB per formula unit."]}, "run_times": {"relaxation_and_ground_state": ["The learned potential PET-MAD, first guess at the structure, which DFT may not use (18 atoms): 12 s on 4 vCPUs (Intel Xeon).", "r²SCAN single point, 2 runs (18 atoms): 18 s (24 k-points, light settings) and 64 s (12 k-points, spin-polarised) on 4 vCPUs (Intel Xeon).", "r²SCAN single point, 12 runs (18 atoms, 24 k-points, spin-polarised, light settings): 10 to 36 s each on 16 vCPUs, summing to 3.8 min.", "r²SCAN relaxation, 6 runs (18 atoms): from 22 s (24 k-points, 6 steps) to 51 s (120 k-points, 5 steps) on 16 vCPUs, summing to 3.1 min.", "r²SCAN single point, 26 runs (spin-polarised): from 30 s (18 atoms, 8 k-points, light settings) to 4.1 min (36 atoms, 32 k-points) on 4 vCPUs (Intel Xeon), summing to 45 min.", "r²SCAN single point, 4 runs (36 atoms, spin-polarised): from 90 s (32 k-points) to 5.1 min (72 k-points) on 16 vCPUs (Intel Xeon), summing to 10 min.", "r²SCAN relaxation (36 atoms, 32 k-points, spin-polarised, 2 steps): 2.1 min on 16 vCPUs (Intel Xeon).", "r²SCAN single point with band energies, 4 runs (36 atoms, spin-polarised): from 65 s (8 k-points, bands at 13 k-points) to 10 min (32 k-points, bands at 26 k-points) on 16 vCPUs (Intel Xeon), summing to 20 min.", "r²SCAN+SOC single point with band energies (36 atoms, 8 k-points, bands at 13 k-points): 76 min on 16 vCPUs (Intel Xeon).", "Together these used 34 vCPU-hours."]}}